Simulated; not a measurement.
{"formula": "TiTa8W2", "space_group": "C2/m", "property": "orbital make-up of the electronic states", "method": {"name": "r²SCAN, with Löwdin's projections of the states", "program": "our DFT code", "known_error": "In our tests on 61 crystals, our DFT code and VASP agreed within 0.05 eV on a centre and 1 point on a share nine times in ten, but another choice of orbitals often changes a share by 10 to 60% of itself, and typically moves a centre by 0.1 eV, or by 0.3 for an early metal's d and 0.7 for a metal's p."}, "notes": ["Our DFT code projects the states on free atoms' orbitals, made orthogonal by Löwdin's method, and our own script averages over energy, so counts and shares are approximate.", "A shell's centre is the mean energy of the middle 80% of its filled states, over all its element's atoms, and its marks are the means around their 10% and 90% points. Its count includes its share of the bonds, so a formally empty shell has one too.", "Energies are from the Fermi level, and states are counted down to −17 eV. A shell may have gaps between its marks, so its centre is a mean and needn't be a level. Weight in a distant band can pull a mark far out, and the centre too.", "Densities of states are of both spins, and are converged to about 5%, except beside narrow peaks and in dips. Those at the Fermi level are averaged over about 0.1 eV, so beside a steep edge they take in its tail.", "The rest of the states lies in shells that aren't named, such as most elements' outer s, or in no orbital, as between the atoms. Most metals' empty p shells aren't projected on, so their neighbours' counts and shares take in part of that weight.", "These states are calculated without spin–orbit coupling, which would split Ta 5d and W 5d."], "caution": "The crystal's structure or ground state is in some doubt; see the notes after the results.", "values": {"filled_shells": {"Ti 3d": {"electrons_per_atom": 2.8, "centre_eV": -1.28, "lower_mark_eV": -3.4, "upper_mark_eV": -0.2}, "Ta 5d": {"electrons_per_atom": 4.0, "centre_eV": -1.85, "lower_mark_eV": -3.9, "upper_mark_eV": -0.4}, "W 5d": {"electrons_per_atom": 5.1, "centre_eV": -2.02, "lower_mark_eV": -4.0, "upper_mark_eV": -0.5}}, "states_at_the_fermi_level_per_eV_per_atom": 1.03, "mean_states_per_eV_per_atom_in_ranges_from_the_fermi_level": {"−1.5 to 0 eV": 1.36, "−0.3 to 0 eV": 1.18, "0 to 0.3 eV": 0.98, "0 to 1.5 eV": 0.57}, "shares_at_the_fermi_level_percent": {"Ta 5d": 61, "Ti 3d": 13, "W 5d": 9, "the rest": 16}, "states_at_the_fermi_level_per_eV_per_atom_of_its_element": {"Ti 3d": 1.5, "Ta 5d": 0.87, "W 5d": 0.53}}, "structure": {"cell": {"a": 13.545, "b": 4.616, "c": 7.106, "beta": 119.85}, "sites": [["Ti", "2a", 0, 0, 0], ["Ta", "4i", 0.0955, 0, 0.458], ["Ta", "4i", 0.1828, 0, 0.9215], ["Ta", "4i", 0.3591, 0, 0.8064], ["Ta", "4i", 0.452, 0, 0.2688], ["W", "4i", 0.2726, 0, 0.361]], "relaxed_in": "r²SCAN", "starting_structure": "a calculated one from the Alexandria database"}, "ground_state": {"method": "r²SCAN", "program": "our DFT code", "energy_above_hull_meV_per_atom": 23, "magnetic_order": "antiferromagnetic", "kind_of_order_is_decided_in_this_method": false}, "notes_on_the_results": {"notes": ["Within 1.5 eV of the Fermi level the density of states, per eV and atom and averaged over about 0.1 eV, is highest (1.57) at −0.50 eV. It stays above half of that from −2.03 to +0.42 eV, which reaches beyond those 1.5 eV. Within 1.5 eV of the Fermi level it is lowest (0.29) at +1.25 eV.", "The remaining notes are on the crystal's structure and ground state.", "The magnetic order is undecided, since the lowest states are too close to rank with confidence. Only some starts reach its moments, and DFT often gives such a metal moments that the real one lacks, so this one's may not be real."]}, "run_times": {"this_property": ["Our DFT code, r²SCAN single point with density of states (22 atoms, 8×8×8 k-mesh, 15×15×15 k-mesh for the density of states, spin-polarised): 21 min on 16 vCPUs (AMD EPYC)."]}}